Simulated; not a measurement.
{"formula": "Ti4GeSi3", "space_group": "P2_1/m", "property": "surface energy and work function", "of": {"face": "(0 0 1)", "terminations": ["Ti, with Si at 0.81 Å beneath it as cut", "Ti, with Ge at 0.87 Å beneath it as cut"]}, "method": {"name": "r²SCAN on a slab", "program": "dft", "known_error": "In our r²SCAN tests, work functions were 0.2 eV too low on average and up to 0.7 (37 faces of 16 crystals), and five elements' mean surface energies within 21% of measurement; compounds' are untested."}, "notes": ["The surface stress is rough: in our test on one face of a metal, it went from 0.8 to 1.9 N/m with the mesh and the thickness.", "The cut breaks 27.3 Ti–Ti (3.23 to 3.43 Å), 21.8 Ti–Si (2.57 to 2.85 Å) and 10.9 Ti–Ge (2.61 Å) bonds per nm², for the two new faces together.", "The slab's two sides differ, so its energy and stress are their means, and any pair of numbers is in the order of the terminations.", "The slab is bare and stoichiometric. A learned potential (PET-OMat) chose its cut and starting positions, from which r²SCAN relaxed it, with its middle held. A reconstruction may have been missed, and no other thickness was tried."], "values": {"mean_surface_energy_J_per_m2": 2.28, "work_function_eV": [2.93, 3.0], "mean_tensile_surface_stress_averaged_over_directions_N_per_m": -1.3, "outer_atoms_move_out_from_slab_middle_A": [{"Ti": -0.31}, {"Ti": -0.45}]}, "structure": {"cell": {"a": 5.018, "b": 3.649, "c": 13.133, "beta": 90.07}, "sites": [["Ti", "2e", 0.1252, 0.25, 0.0842], ["Ti", "2e", 0.1288, 0.25, 0.5871], ["Ti", "2e", 0.3662, 0.25, 0.8399], ["Ti", "2e", 0.3715, 0.25, 0.3413], ["Ge", "2e", 0.847, 0.25, 0.7737], ["Si", "2e", 0.6423, 0.25, 0.0223], ["Si", "2e", 0.6446, 0.25, 0.5214], ["Si", "2e", 0.8465, 0.25, 0.2735]], "relaxed_in": "r²SCAN", "starting_structure": "an ordered model of a disordered alloy, made by putting other elements into a structure from the Materials Project or the Crystallography Open Database and relaxing it with the learned potential PET-OMat", "slab": {"atoms": 16, "thickness_A": 13.1, "surface_cell": {"a": 3.65, "b": 5.02, "gamma": 90.0}}}, "ground_state": {"method": "r²SCAN", "program": "dft", "energy_above_hull_meV_per_atom": 14, "magnetic_order": "none"}, "notes_on_the_results": {"notes": ["Another cut of this face gives 2.29 J/m², as the mean of its two sides."]}, "run_times": {"this_property": ["The learned potential PET-OMat, first guess at the structure, which DFT may not use (16 atoms): 8 s on 4 vCPUs (Intel Xeon).", "The learned potential PET-OMat, screening and relaxations of candidate slabs, 3 runs (at most 112 atoms): from 41 s (1 face) to 3.9 min (15 faces) on 16 vCPUs, summing to 5.7 min.", "r²SCAN relaxation in a fixed cell, 5 runs (cell with vacuum): from 37 s (48 atoms, 30 k-points, 5 steps) to 81 s (80 atoms, 16 k-points, 6 steps) on 16 vCPUs, summing to 4.1 min.", "r²SCAN single point, 7 runs: from 23 s (16 atoms, 165 k-points, cell with vacuum) to 72 s (80 atoms, 33 k-points, cell with vacuum) on 16 vCPUs (AMD EPYC), summing to 5.1 min.", "r²SCAN single point, 2 runs (16 atoms): 3.3 min (975 k-points) and 6.3 min (891 k-points) on 4 vCPUs (Intel Xeon).", "Together these used 4.6 vCPU-hours.", "These runs were for 5 cuts of its faces together."]}}